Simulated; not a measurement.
{"formula": "Ba3Pd2Pt7", "space_group": "R-3m", "property": "optical response and colour of a metal", "method": {"name": "r²SCAN", "program": "dft", "known_error": "In our tests on 21 metals, its reflectance near 633 nm missed the measured one by 4 percentage points in the median, but by 19 to 28 in copper, TiN and AuAl₂, and in an earlier test by 38 in VN."}, "notes": ["The spectrum is that of independent particles, without local fields or spin–orbit coupling. The free electrons' damping isn't calculated, but taken as 0.1 eV. The transitions between bands are smeared by 0.1 eV, and their lifetimes, which would smooth peaks and dips, are left out.", "A reflectance is a flat surface's at normal incidence, and the colour is that of its mirror reflection in daylight. They and ε are means over polarisations. The film is free-standing and has that mean ε, and the sunlight is AM1.5G. The sphere is far smaller than the wavelength, and a value for a range is a mean over photon energy. The dip is the lowest clear local minimum from 390 to 750 nm, and its place is only rough.", "The lowest plasmon is taken as the first energy at which ε₁ rises through zero with an ε₂ under 2, or under 5 if that zero is sharp. The strongest peak of energy loss can lie far higher. Over 8 eV ε₁ often grazes zero, so the plasmon can be many eV wide, and another zero could have counted. Its energy hasn't been tested against measurement."], "values": {"unscreened_plasma_energy_of_free_electrons_eV": 2.85, "least_unscreened_plasma_energy_over_polarisations_eV": 1.29, "polarisation_of_plasmon_and_onset": "across c", "lowest_plasmon_eV": 11.46, "interband_onset_eV": null, "reflectance_percent": {"450 nm": 53, "550 nm": 58, "633 nm": 57, "650 nm": 57}, "permittivity_at_633_nm": {"ε1": -0.6, "ε2": 27}, "dip_in_reflectance": {"wavelength_nm": 720, "reflectance_percent": 55}, "interband_ε2": {"0.5 eV": 58, "0.75 eV": 37, "1 eV": 27, "1.25 eV": 34, "1.5 eV": 23, "2 eV": 26, "3 eV": 11, "5 eV": 6.2}, "plasmonic_quality_−ε1/ε2_at_633_nm": 0.02, "colour_CIELAB": {"L*": 80, "a*": 0, "b*": 4, "C*": 4}, "sunlight_absorbed_by_an_opaque_piece_percent": 43, "daylight_through_a_10_nm_film_percent": 22, "width_of_hyperbolic_range_eV": 0.0, "absorption_of_a_small_sphere_in_water_um2_per_um3": {"400 to 700 nm": 16, "700 to 1350 nm": 4.9}, "mean_interband_ε2_from_800_to_2500_nm": 34}, "structure": {"cell": {"a": 5.56, "c": 27.211}, "sites": [["Ba", "3a", 0, 0, 0], ["Ba", "6c", 0, 0, 0.1408], ["Pd", "6c", 0, 0, 0.3312], ["Pt", "3b", 0, 0, 0.5], ["Pt", "18h", 0.1666, 0.8334, 0.251]], "relaxed_in": "r²SCAN", "starting_structure": "a calculated one from the Alexandria database"}, "ground_state": {"method": "r²SCAN", "program": "dft", "energy_above_hull_meV_per_atom": 0, "magnetic_order": "none"}, "notes_on_the_results": {"notes": ["The free electrons' plasma energy is 2.85 eV (3.4 across c and 1.3 along c). The plasmon is given for light polarised across c, where the crystal conducts best. That polarisation's ε₁ first rises through zero at 0.86 eV, but with an ε₂ of 28 that is too damped to count as a plasmon. The lowest zero that is sharp, or has little loss, is the plasmon at 11.46 eV.", "For light polarised across c, the ε₂ of the transitions between bands is already over 1 at 0.3 eV, the lowest energy that is looked at, so no onset is given. A clear window, in which it stays under 1 just above the plasmon, is looked for only where the plasmon lies under 5 eV.", "At 633 nm, by axis, ε is 2.0 + 21i across c and −5.8 + 39i along c. Depending on the polarisation, it reflects 53% across c and 66% along c, a contrast of 13 points.", "The absorption of a small sphere of it in water has no strong, clear peak between 0.5 and 5 eV, but rises to 71 μm² per μm³ by 5 eV. The sphere's plasmon needs ε₁ near −3.5 and a small ε₂.", "From 5.74 eV to 6.74 eV, ε₁ is negative for one polarisation and positive for another, and that is the widest of several such stretches. But to count as hyperbolic it has to be larger in size than ε₂ in both, and no such range is 0.05 eV wide. Within that stretch it comes nearest at 5.95 eV, where ε is −0.50 + 5.3i across c and 0.41 + 4.3i along c."]}, "run_times": {"this_property": ["r²SCAN single point with independent-particle optics (12 atoms, 256 k-points, 227 bands, k·p interpolation between the k-points): 3.0 min on 4 vCPUs (AMD EPYC)."]}}